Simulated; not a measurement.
{"formula": "Na2BaTi2Si4O14", "space_group": "Ima2", "property": "relaxed structure and formation energy", "method": {"name": "r²SCAN", "program": "dft", "known_error": "On oxides and halides in our tests, it missed measured formation enthalpies by 0.07 eV per atom and volumes by 1% on average. Its competing phases and elements may have used any of our builds. Put on one zero, their energies agreed within 0.13 meV per atom in nine of ten, but about one magnetic run in fifty ended in another state."}, "notes": ["A learned potential took the relaxation's first steps, and DFT finished it. No distortion of lower symmetry was looked for, except any that an order of spins or orbitals brings, so the crystal may be unstable against one.", "The hull is built from a list of measured and predicted phases of these elements, in the same method. Most of those were relaxed by a learned potential and then loosely by DFT, which in a few left the potential's cell as it was.", "In our tests the cohesive energies of 22 transition metals missed by 0.4 eV per atom on average, and a compound carries its elements' errors in proportion.", "A label such as Na1 counts that element's sites, in the structure's order.", "Our list of phases has no other structure of this formula, so none was compared.", "In a wide-gap oxide of Ti, V, Nb, Ta, Mo or W, the gap in r²SCAN is typically 0 to 15% below the measured edge of absorption, by our tests."], "structure": {"cell": {"a": 10.413, "b": 13.918, "c": 8.1}, "sites": [["Na", "4a", 0, 0, 0], ["Na", "4b", 0.25, 0.1509, 0.0064], ["Ba", "4b", 0.25, 0.7489, 0.5015], ["Ti", "4b", 0.25, 0.5316, 0.7725], ["Ti", "4b", 0.25, 0.5333, 0.2747], ["Si", "8c", 0.0297, 0.1445, 0.2962], ["Si", "8c", 0.0298, 0.1452, 0.6925], ["O", "4b", 0.25, 0.5343, 0.9838], ["O", "4b", 0.25, 0.5474, 0.4856], ["O", "8c", 0.0367, 0.1409, 0.4943], ["O", "8c", 0.0892, 0.2492, 0.2422], ["O", "8c", 0.1173, 0.0659, 0.7809], ["O", "8c", 0.1192, 0.0647, 0.2121], ["O", "8c", 0.1188, 0.6387, 0.7383], ["O", "8c", 0.1191, 0.6405, 0.2478]], "relaxed_in": "r²SCAN", "before_relaxation": {"source": "a calculated one from the Materials Project", "space_group": "Ima2", "cell": {"a": 10.537, "b": 14.06, "c": 8.217}, "sites": [["Na", "4a", 0, 0, 0], ["Na", "4b", 0.25, 0.1568, 0.0094], ["Ba", "4b", 0.25, 0.7486, 0.5014], ["Ti", "4b", 0.25, 0.5309, 0.7722], ["Ti", "4b", 0.25, 0.5323, 0.2742], ["Si", "8c", 0.029, 0.1448, 0.2961], ["Si", "8c", 0.029, 0.1451, 0.6911], ["O", "4b", 0.25, 0.5336, 0.9814], ["O", "4b", 0.25, 0.5466, 0.4838], ["O", "8c", 0.036, 0.1428, 0.4936], ["O", "8c", 0.0887, 0.2495, 0.2418], ["O", "8c", 0.1171, 0.066, 0.7781], ["O", "8c", 0.1194, 0.0655, 0.2128], ["O", "8c", 0.119, 0.6383, 0.7377], ["O", "8c", 0.1197, 0.6399, 0.2461]]}}, "values": {"formation_energy_eV_per_atom": -3.052, "energy_above_hull_meV_per_atom": 15, "cohesive_energy_eV_per_atom": 6.18, "band_gap_eV": 3.93, "gap_is_direct": false, "least_direct_gap_eV": 3.95, "density_g_per_cm3": 3.48, "volume_Å3_per_atom": 12.76, "magnetic_order": "none", "dimensions_of_bonding": 3, "is_polar": true, "nearest_neighbours_Å": {"Si–O": 1.6, "Ti–O": 1.71, "Na–O": 2.3, "Ba–O": 2.81}, "neighbours": {"Na1": "10 O (4 at 2.30 to 2.34 and 6 at 2.69 to 3.09 Å)", "Na2": "9 O at 2.46 to 3.05 Å [2 more O at 3.65 Å]", "Ba": "12 O at 2.81 to 3.36 Å", "Ti1 and Ti2": "6 O (1 at 1.71 to 1.72, 4 at 1.95 to 2.04 and 1 at 2.33 to 2.36 Å) [TiO₆ octahedron, uneven bonds, angles 78 to 105°]", "Si1 and Si2": "4 O at 1.60 to 1.64 Å [SiO₄ tetrahedron, angles 105 to 113°]", "O1": "2 Ti at 1.71 and 2.36 Å (178° apart) and 1 Ba at 3.02 Å", "O2": "2 Ti at 1.72 and 2.33 Å (168° apart), 3 Na (2 at 2.69 and 1 at 2.76 Å) and 1 Ba at 2.81 Å", "O3": "2 Si at 1.61 Å (174° apart) and 1 Ba at 3.36 Å", "O4": "2 Si at 1.64 Å (136° apart) and 2 Na at 2.89 and 3.05 Å", "O5 and O6": "1 Si at 1.60 Å, 1 Ti at 1.95 to 1.97 Å (Si–O–Ti 140 to 151°) and 2 Na at 2.30 to 2.58 Å", "O7 and O8": "1 Si at 1.62 Å, 1 Ti at 2.03 to 2.04 Å (Si–O–Ti 130 to 135°), 2 Ba at 2.81 to 2.98 Å and 1 Na at 3.00 to 3.09 Å"}, "shortest_distances_of_other_pairs_Å": {"Si–Si": 3.05, "Na–Si": 3.15, "Na–Ti": 3.18, "Ti–Si": 3.32, "Na–Na": 3.35, "Ba–Ti": 3.52, "Ba–Si": 3.61}, "lowest_mixture_of_other_formulas": [{"formula": "Na2Ti2Si2O9", "space_group": "Pbcn", "share_of_atoms": 0.652, "formation_energy_eV_per_atom": -3.009, "structure_is_from": "the Materials Project"}, {"formula": "BaSi2O5", "space_group": "Pnma", "share_of_atoms": 0.348, "formation_energy_eV_per_atom": -3.175, "structure_is_from": "the Materials Project"}], "energy_above_that_mixture_meV_per_atom": 15}, "measured": ["Measured: density 3.432 g/cm³ (batisite).", "Measured: volume 12.68 Å³/atom (diffraction)."], "notes_on_the_results": {"notes": ["Through its 10 O, Na1 shares faces with 2 Na, 2 Ba and 4 Ti, edges with 4 Si, and corners with 2 Na and 4 Ba. Through its 9 O, Na2 shares faces with 2 Na and 2 Ti, edges with 2 Na and 4 Si, and corners with 1 Ba and 4 Si. Through its 12 O, Ba shares faces with 2 Na, 2 Ba and 4 Ti, edges with 4 Si, and corners with 5 Na and 4 Si. Through its 6 O, each Ti shares faces with 3 Na and 2 Ba, and corners with 2 Ti (Ti–O–Ti 168 to 178°) and 4 Si. Through its 4 O, each Si shares edges with 2 Na and 1 Ba, and corners with 1 Na, 1 Ba, 2 Ti and 2 Si (Si–O–Si 136 to 174°).", "The formation energy is relative to bcc Na, bcc Ba, ω-Ti (lower in r²SCAN than its usual form), diamond Si and O₂ molecules.", "The relaxed crystal is itself among the listed phases, one from the Materials Project, and the Materials Project or the COD lists a sample in its space group.", "No moments survive from a start with parallel spins.", "The band gap is indirect, from the zone-boundary point k = (0, 1, 0) to Γ. The least direct gap lies at the zone-boundary point k = (0, 1, 0). Here k is in the reciprocal axes of the conventional cell."]}, "run_times": {"relaxation_and_ground_state": ["The learned potential PET-MAD, first guess at the structure, which DFT may not use (46 atoms): 19 s on 4 vCPUs (Intel Xeon).", "r²SCAN single point, 2 runs (46 atoms): 22 s (72 k-points) and 27 s (3×3×3 k-mesh, spin-polarised) on 16 vCPUs (AMD EPYC).", "r²SCAN relaxation (46 atoms, 3×3×3 k-mesh, 6 steps): 24 s on 16 vCPUs (AMD EPYC).", "r²SCAN single point with band energies, 2 runs (46 atoms, 3×3×3 k-mesh): 21 s (bands at 15 k-points) and 32 s (bands at 35 k-points) on 16 vCPUs (AMD EPYC).", "Together these used 35 vCPU-minutes."]}}